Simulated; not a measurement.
{"formula": "C20H10Br2O5", "space_group": "Cc", "property": "orbital make-up of the electronic states", "method": {"name": "r²SCAN+rVV10, with Löwdin's projections of the states", "program": "our DFT code", "known_error": "In our tests on 61 crystals, our DFT code and VASP agreed within 0.05 eV on a centre and 1 point on a share nine times in ten, but another choice of orbitals often changes a share by 10 to 60% of itself, and typically moves a centre by 0.1 eV, or by 0.3 for an early metal's d and 0.7 for a metal's p."}, "notes": ["Our DFT code projects the states on free atoms' orbitals, made orthogonal by Löwdin's method, and our own script averages over energy, so counts and shares are approximate.", "A shell's centre is the mean energy of the middle 80% of its filled states, over all its element's atoms, and its marks are the means around their 10% and 90% points. Its count includes its share of the bonds, so a formally empty shell has one too.", "Energies are from the valence-band top, and states are counted down to −12 eV. A shell may have gaps between its marks, so its centre is a mean and needn't be a level. Weight in a distant band can pull a mark far out, and the centre too.", "The shares of the highest filled and the lowest empty state are means over any states that are degenerate with them. Those within 0.3 eV can differ, since a flatter band nearby can outweigh that state.", "The rest of the states lies in shells that aren't named, such as most elements' outer s, or in no orbital, as between the atoms.", "These states are calculated without spin–orbit coupling, which would split Br 4p.", "The remaining notes are on the crystal's structure and ground state.", "In a crystal of molecules, the gap in r²SCAN+rVV10 was typically 35 to 45% narrower than by G₀W₀ in our tests."], "caution": "Some of these results are doubtful; see the notes after them.", "structure": {"cell": {"a": 7.705, "b": 15.893, "c": 13.757, "beta": 99.14}, "sites": [["C", "4a", 0, 0.0065, 0], ["C", "4a", 0.0339, 0.4637, 0.0392], ["C", "4a", 0.0355, 0.4211, 0.9463], ["C", "4a", 0.037, 0.3565, 0.1832], ["C", "4a", 0.055, 0.0712, 0.4776], ["C", "4a", 0.0695, 0.2831, 0.849], ["C", "4a", 0.0938, 0.4319, 0.1382], ["C", "4a", 0.1036, 0.3379, 0.9327], ["C", "4a", 0.1357, 0.3523, 0.2744], ["C", "4a", 0.1474, 0.0468, 0.6356], ["C", "4a", 0.1523, 0.1071, 0.5654], ["C", "4a", 0.1614, 0.2109, 0.8704], ["C", "4a", 0.1825, 0.2631, 0.5381], ["C", "4a", 0.2214, 0.4662, 0.2063], ["C", "4a", 0.2184, 0.2934, 0.9993], ["C", "4a", 0.2418, 0.1876, 0.5772], ["C", "4a", 0.4103, 0.2046, 0.6361], ["C", "4a", 0.4371, 0.2888, 0.6278], ["C", "4a", 0.4621, 0.0405, 0.0159], ["C", "4a", 0.4652, 0.0231, 0.3755], ["H", "4a", 0.0468, 0.1705, 0.1531], ["H", "4a", 0.0623, 0.2824, 0.4927], ["H", "4a", 0.1407, 0.308, 0.334], ["H", "4a", 0.1757, 0.1538, 0.8307], ["H", "4a", 0.2006, 0.0435, 0.7128], ["H", "4a", 0.2852, 0.308, 0.0721], ["H", "4a", 0.3026, 0.4788, 0.7057], ["H", "4a", 0.4298, 0.0924, 0.06], ["H", "4a", 0.4232, 0.4453, 0.4583], ["H", "4a", 0.446, 0.0247, 0.2963], ["O", "4a", 0.0569, 0.0221, 0.0971], ["O", "4a", 0.2485, 0.4185, 0.2895], ["O", "4a", 0.2535, 0.2167, 0.9631], ["O", "4a", 0.2994, 0.3252, 0.5686], ["O", "4a", 0.4197, 0.0496, 0.9167], ["Br", "4a", 0.0161, 0.1216, 0.3531], ["Br", "4a", 0.4305, 0.1943, 0.2276]], "relaxed_in": "r²SCAN+rVV10", "starting_structure": "a measured one from the Crystallography Open Database"}, "values": {"filled_shells": {"C 2p": {"electrons_per_atom": 2.7, "centre_eV": -5.19, "lower_mark_eV": -10.0, "upper_mark_eV": -0.5}, "H 1s": {"electrons_per_atom": 0.7, "centre_eV": -7.15, "lower_mark_eV": -9.8, "upper_mark_eV": -4.9}, "O 2p": {"electrons_per_atom": 4.1, "centre_eV": -5.81, "lower_mark_eV": -9.6, "upper_mark_eV": -2.8}, "Br 4p": {"electrons_per_atom": 5.0, "centre_eV": -3.02, "lower_mark_eV": -6.2, "upper_mark_eV": -1.2}}, "shares_within_0.3_eV_of_the_valence_band_top_percent": {"C 2p": 93, "Br 4p": 3, "O 2p": 3, "the rest": 1}, "shares_within_0.3_eV_of_the_conduction_band_bottom_percent": {"C 2p": 69, "O 2p": 13, "Br 4p": 5, "H 1s": 1, "the rest": 12}, "shares_of_the_highest_filled_state_percent": {"C 2p": 94, "Br 4p": 3, "O 2p": 3, "the rest": 1}, "shares_of_the_lowest_empty_state_percent": {"C 2p": 66, "O 2p": 14, "Br 4p": 6, "H 1s": 1, "the rest": 13}}, "ground_state": {"method": "r²SCAN+rVV10", "program": "our DFT code", "energy_above_hull_meV_per_atom": 397, "magnetic_order": "none"}, "notes_on_the_results": {"notes": ["What a shell has below the lowest energy that is counted, as in the 2s bands of N, O and F, is left out, so its count can be short. That limit may run through a band here, so the marks and centres of C 2p may depend on it.", "The remaining notes are on the crystal's structure and ground state.", "Its volume ends 6% smaller than in the measured structure from which it began. The calculation leaves out thermal and zero-point expansion."]}, "run_times": {"this_property": ["Our DFT code, r²SCAN+rVV10 single point with density of states (74 atoms, 48 k-points, 256-point k-mesh for the density of states): 3.7 min on 16 vCPUs (AMD EPYC)."]}}